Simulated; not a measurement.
{"material": "Pt₂Si on CdTe(110)", "family": "semiconductors under one contact", "design": {"semiconductor": "CdTe", "face": "(110)", "contact": "Pt2Si"}, "name": "Pt₂Si on CdTe(110)", "semiconductor": "CdTe", "semiconductor_face": "(110)", "contact": "Pt2Si", "contact_structure": "ThH₂ type", "contact_space_group": "I4/mmm", "spin": "none, so any magnetic order is left out", "terminating_element": null, "segregated_element": null, "method": "Periodic cells of alternating semiconductor and contact, each with two interfaces and its own orientation of the contact, which takes the strain. The learned potential PET-MAD chose each cell's endings and arrangement. Our DFT code then relaxed all but the semiconductor's middle in r²SCAN (PAW, 480 eV). A barrier joins r²SCAN's Fermi level to the bulk's HSE06 band edges through the electrostatic potential in that middle, with spin–orbit coupling in the valence edge. It and the interface energy are means of the cell's two interfaces. The interface energy is against the bulk semiconductor and the strained contact, whose strain energy is the learned potential's, at the chemical potentials given, which are in the middle of any range that is left free, and against the pure element for any added atoms. That with no reservoir has each cell at the potentials that favour it least, of those that the two crystals allow. A relaxation has settled once its forces are under 0.12 eV/Å and the next step promises under 0.03 eV, or once they are under 0.35 eV/Å and two steps have gained under 0.03 eV.", "check_against_measurements": {"summary": "The calculated electron barriers were compared with 84 published values, for cleanly laid metals and a few silicides on 16 semiconductors, and their difference between two semiconductors under one contact was 0.42 eV off (root mean square), or 0.38 eV without two partly finished cases. Diamond, SiC, GaN and ZnO were then set aside, as their barriers had been 0.6 to 1.2 eV off in separate checks of changing the contact, and on the other eleven it was 0.30 eV off, against 0.58 eV for predicting none, with barriers that were 0.16 eV too low on average, and nearly 0.4 eV on ZnS, ZnTe and CdTe. The difference between two contacts on one III–V crystal was worse than predicting none, and so was that between two nitrides or other such compounds on Si or Ge. On Ge, counting a later comparison, six of the seven contacts that were calculated under 0.35 eV measure 0.49 to 0.60. The ordered alloys, InAs, GaSb, AlSb, AlP, BP, BAs, BeTe, CdSe, the polar faces of CdS, compound contacts on any of these but Si and Ge, hole barriers, interface energies and the effect of changing the face are unchecked.", "properties": {"electron barrier": {"bar": "missed, with an error in a change of 0.42 eV, against a bar of 0.40 and 1.50 for predicting no change, once two partly finished cases are counted", "least_change_taken_as_resolved": "0.45 eV"}}, "failed": {"a barrier's change between two contacts on one III–V crystal": "an error in a change of 0.22 eV, against a bar of 0.40 and 0.17 for predicting no change", "a barrier's change between two nitrides or other such compounds on Si or Ge": "an error in a change of 0.36 eV, against a bar of 0.40 and 0.26 for predicting no change"}}, "notes": ["every interface is clean and at 0 K; the search lets the outer 3 to 4 Å of each crystal mix, which for a reactive metal can take up most or all of the contact, as that may be only 11 Å thick", "the search is short and can miss the lowest arrangement, and the barriers have no image lowering or band bending", "the k-mesh is shifted to leave out the zone's centre, so states at a band's very edge aren't sampled; a negative barrier means that the Fermi level lies in the band, and its size is rough", "VASP supplied the band edges' small steps from the k-mesh to the true extrema, and the spin–orbit shift"], "caution": "Some of these results are doubtful; see the notes after them.", "electron_barrier_eV": 0.08, "hole_barrier_eV": 1.17, "hse06_band_gap_eV": 1.24, "interface_energy_J_per_m2": 1.05, "interface_energy_with_no_reservoir_J_per_m2": 1.28, "values_are": "means over the cells", "cells_without_a_result": 0, "barrier_standard_error_eV": 0.13, "barrier_standard_error_is": "from these cells' scatter", "chemical_potentials_against_the_elements_eV": {"Cd": -0.57, "Te": -0.57, "Pt": -0.58, "Si": -1.16}, "cells": [{"contact_face": "(112)", "contact_strains_percent": [1.9, -1.5], "area_angstrom2": 91.3, "formula": "Cd41Pt56Si28Te39", "electron_barrier_eV": 0.23, "hole_barrier_eV": 1.01, "interface_energy_J_per_m2": 1.02, "k_mesh": [4, 2, 1], "largest_force_eV_per_angstrom": 0.051, "relaxation_settled": true, "thickest_mixed_layer_angstrom": 0.0, "contact_atoms": 84, "contact_atoms_over_3.6_angstrom_from_the_semiconductors": 60, "structure_from_the_learned_potential": {"lattice_angstrom": [[4.639, 6.561, 0.0], [-9.278, 6.561, 0.0], [6.905, -0.042, 44.761]], "species": ["Si", "Si", "Si", "Pt", "Pt", "Pt", "Pt", "Pt", "Si", "Pt", "Pt", "Pt", "Pt", "Si", "Si", "Pt", "Si", "Pt", "Si", "Pt", "Pt", "Pt", "Pt", "Pt", "Cd", "Cd", "Cd", "Te", "Cd", "Te", "Te", "Te", "Cd", "Te", "Cd", "Te", "Cd", "Cd", "Te", "Te", "Te", "Cd", "Cd", "Te", "Te", "Te", "Cd", "Cd", "Cd", "Te", "Te", "Te", "Cd", "Cd", "Cd", "Te", "Te", "Te", "Cd", "Cd", "Cd", "Te", "Te", "Te", "Cd", "Cd", "Cd", "Te", "Te", "Te", "Cd", "Cd", "Cd", "Te", "Te", "Te", "Cd", "Cd", "Cd", "Te", "Te", "Te", "Cd", "Cd", "Cd", "Cd", "Cd", "Te", "Te", "Te", "Cd", "Cd", "Te", "Cd", "Te", "Cd", "Te", "Te", "Te", "Cd", "Te", "Cd", "Cd", "Cd", "Pt", "Pt", "Pt", "Pt", "Pt", "Si", "Pt", "Si", "Pt", "Si", "Si", "Pt", "Pt", "Pt", "Pt", "Si", "Pt", "Pt", "Pt", "Pt", "Pt", "Si", "Si", "Si", "Pt", "Pt", "Pt", "Pt", "Si", "Si", "Si", "Si", "Pt", "Pt", "Pt", "Pt", "Pt", "Pt", "Pt", "Pt", "Si", "Si", "Si", "Si", "Pt", "Pt", "Pt", "Pt", "Pt", "Pt", "Pt", "Pt", "Si", "Si", "Si", "Si", "Pt", "Pt", "Pt", "Pt"], "cartesian_positions_angstrom": [[-4.591, 11.616, -18.29], [-6.914, 8.337, -18.289], [-2.269, 5.043, -18.245], [-4.61, 9.154, -18.393], [2.35, 4.204, -18.386], [-6.904, 5.906, -18.391], [0.068, 0.968, -18.385], [0.067, 5.894, -18.342], [0.044, 8.325, -18.197], [-4.62, 4.189, -18.34], [-2.274, 2.574, -18.34], [-2.27, 7.507, -18.331], [3.476, 5.893, -16.391], [-3.449, 8.389, -16.39], [-5.794, 5.1, -16.37], [-3.416, 10.803, -16.348], [1.239, 4.973, -16.348], [-1.065, 4.18, -16.32], [-1.065, 1.749, -16.33], [-3.478, 5.9, -16.288], [-5.711, 7.537, -16.287], [1.234, 2.579, -16.247], [1.171, 7.442, -16.206], [-1.109, 9.228, -16.182], [-3.398, 3.606, -14.82], [-0.65, 5.993, -14.32], [-4.232, 12.325, -14.179], [-7.168, 8.112, -13.906], [-4.434, 6.885, -13.8], [-1.971, 8.427, -13.676], [2.232, 7.764, -13.608], [-0.05, 4.886, -11.709], [2.274, 3.28, -11.615], [-4.54, 5.103, -11.616], [-2.33, 3.265, -11.534], [-4.658, 11.424, -11.538], [-2.215, 10.058, -11.345], [-0.013, 6.478, -9.346], [-6.98, 8.209, -9.294], [2.27, 8.17, -9.255], [-2.247, 8.232, -9.217], [-0.022, 0.027, -9.256], [-4.605, 6.671, -9.222], [-4.619, 4.949, -6.974], [-4.646, 11.478, -6.962], [-0.007, 4.914, -6.978], [-2.299, 9.887, -6.9], [-6.968, 9.84, -6.948], [-2.32, 3.277, -6.942], [-2.32, 8.201, -4.639], [-6.959, 8.201, -4.639], [-2.32, 1.64, -4.639], [-4.639, 6.561, -4.639], [-9.278, 6.561, -4.639], [0.0, 6.561, -4.639], [-4.639, 4.92, -2.32], [-4.639, 11.481, -2.32], [0.0, 4.92, -2.32], [-2.32, 9.841, -2.32], [-6.959, 9.841, -2.32], [-2.32, 3.28, -2.32], [-2.32, 8.201, 0.0], [-6.959, 8.201, 0.0], [-2.32, 1.64, 0.0], [-4.639, 6.561, 0.0], [-9.278, 6.561, 0.0], [0.0, 6.561, 0.0], [-4.639, 4.92, 2.32], [-4.639, 11.481, 2.32], [0.0, 4.92, 2.32], [-2.32, 9.841, 2.32], [-6.959, 9.841, 2.32], [-2.32, 3.28, 2.32], [-2.32, 8.201, 4.639], [-6.959, 8.201, 4.639], [-2.32, 1.64, 4.639], [-4.639, 6.561, 4.639], [-9.278, 6.561, 4.639], [0.0, 6.561, 4.639], [-4.628, 4.943, 6.97], [-4.657, 11.469, 6.956], [-0.016, 4.906, 6.973], [-2.308, 9.884, 6.903], [-6.98, 9.83, 6.957], [-2.33, 3.271, 6.948], [-4.62, 6.663, 9.221], [-0.044, 0.009, 9.255], [-2.257, 8.216, 9.209], [2.25, 8.155, 9.252], [-7.002, 8.189, 9.295], [-0.027, 6.458, 9.348], [-2.232, 10.037, 11.342], [-4.681, 11.389, 11.524], [-2.354, 3.246, 11.535], [-4.563, 5.086, 11.607], [2.249, 3.248, 11.627], [-0.07, 4.862, 11.706], [2.196, 7.732, 13.59], [-1.991, 8.409, 13.677], [-4.459, 6.864, 13.794], [-7.216, 8.075, 13.909], [-4.291, 12.287, 14.167], [-0.666, 5.979, 14.316], [-3.416, 3.582, 14.814], [-1.142, 9.224, 16.174], [1.144, 7.443, 16.206], [1.202, 2.568, 16.243], [-5.742, 7.531, 16.271], [-3.514, 5.883, 16.276], [-1.096, 1.736, 16.328], [-1.098, 4.168, 16.318], [1.204, 4.966, 16.346], [-3.453, 10.791, 16.346], [-5.83, 5.094, 16.369], [-3.48, 8.377, 16.383], [3.44, 5.874, 16.386], [-2.312, 7.483, 18.327], [-2.316, 2.552, 18.336], [-4.663, 4.169, 18.334], [-0.002, 8.304, 18.192], [0.023, 5.873, 18.339], [0.025, 0.942, 18.383], [-6.949, 5.884, 18.387], [2.303, 4.178, 18.381], [-4.654, 9.126, 18.385], [-2.314, 5.02, 18.24], [-6.958, 8.311, 18.282], [-4.637, 11.59, 18.287], [-3.482, 5.817, 20.327], [1.161, 2.557, 20.395], [-1.163, 9.1, 20.345], [3.479, 5.833, 20.365], [1.156, 5.03, 20.36], [-3.475, 8.291, 20.358], [-1.163, 1.745, 20.357], [-5.798, 5.012, 20.358], [-1.159, 4.216, 20.335], [-5.796, 7.49, 20.394], [1.158, 7.496, 20.348], [-3.484, 10.764, 20.366], [-0.003, 5.834, 22.37], [-4.634, 9.125, 22.394], [-2.315, 2.564, 22.364], [-6.961, 5.834, 22.384], [-4.644, 11.575, 22.396], [-0.004, 8.294, 22.356], [-6.962, 8.294, 22.401], [-2.325, 5.014, 22.362], [2.313, 4.192, 22.393], [-2.334, 7.461, 22.366], [-0.014, 0.9, 22.39], [-4.646, 4.192, 22.366], [3.471, 5.806, 24.431], [-1.165, 9.108, 24.362], [1.151, 2.527, 24.412], [-3.485, 5.824, 24.392], [-5.808, 5.02, 24.397], [-1.161, 1.72, 24.397], [-3.489, 8.296, 24.4], [1.155, 5.002, 24.4], [-3.484, 10.767, 24.423], [1.156, 7.48, 24.363], [-5.808, 7.484, 24.41], [-1.169, 4.195, 24.39]]}, "structure_relaxed_in_r2scan": {"lattice_angstrom": [[4.639, 6.561, 0.0], [-9.278, 6.561, 0.0], [6.912, -0.03, 44.726]], "species": ["Si", "Si", "Si", "Pt", "Pt", "Pt", "Pt", "Pt", "Si", "Pt", "Pt", "Pt", "Pt", "Si", "Si", "Pt", "Si", "Pt", "Si", "Pt", "Pt", "Pt", "Pt", "Pt", "Cd", "Cd", "Cd", "Te", "Cd", "Te", "Te", "Te", "Cd", "Te", "Cd", "Te", "Cd", "Cd", "Te", "Te", "Te", "Cd", "Cd", "Te", "Te", "Te", "Cd", "Cd", "Cd", "Te", "Te", "Te", "Cd", "Cd", "Cd", "Te", "Te", "Te", "Cd", "Cd", "Cd", "Te", "Te", "Te", "Cd", "Cd", "Cd", "Te", "Te", "Te", "Cd", "Cd", "Cd", "Te", "Te", "Te", "Cd", "Cd", "Cd", "Te", "Te", "Te", "Cd", "Cd", "Cd", "Cd", "Cd", "Te", "Te", "Te", "Cd", "Cd", "Te", "Cd", "Te", "Cd", "Te", "Te", "Te", "Cd", "Te", "Cd", "Cd", "Cd", "Pt", "Pt", "Pt", "Pt", "Pt", "Si", "Pt", "Si", "Pt", "Si", "Si", "Pt", "Pt", "Pt", "Pt", "Si", "Pt", "Pt", "Pt", "Pt", "Pt", "Si", "Si", "Si", "Pt", "Pt", "Pt", "Pt", "Si", "Si", "Si", "Si", "Pt", "Pt", "Pt", "Pt", "Pt", "Pt", "Pt", "Pt", "Si", "Si", "Si", "Si", "Pt", "Pt", "Pt", "Pt", "Pt", "Pt", "Pt", "Pt", "Si", "Si", "Si", "Si", "Pt", "Pt", "Pt", "Pt"], "cartesian_positions_angstrom": [[-4.59, 11.622, -18.293], [-6.917, 8.332, -18.308], [-2.263, 5.04, -18.221], [-4.613, 9.167, -18.4], [2.36, 4.2, -18.398], [-6.909, 5.905, -18.398], [0.066, 0.96, -18.387], [0.072, 5.9, -18.335], [0.047, 8.326, -18.195], [-4.614, 4.188, -18.338], [-2.273, 2.567, -18.314], [-2.262, 7.511, -18.32], [3.465, 5.893, -16.399], [-3.466, 8.392, -16.399], [-5.823, 5.085, -16.377], [-3.428, 10.785, -16.347], [1.255, 4.972, -16.36], [-1.055, 4.173, -16.315], [-1.053, 1.73, -16.3], [-3.486, 5.904, -16.29], [-5.722, 7.506, -16.321], [1.237, 2.573, -16.276], [1.152, 7.44, -16.203], [-1.12, 9.211, -16.194], [-3.393, 3.573, -14.882], [-0.659, 5.964, -14.315], [-4.221, 12.299, -14.192], [-7.143, 8.104, -13.914], [-4.428, 6.94, -13.811], [-1.923, 8.402, -13.648], [2.24, 7.756, -13.597], [-0.054, 4.872, -11.679], [2.273, 3.277, -11.647], [-4.546, 5.132, -11.601], [-2.365, 3.268, -11.579], [-4.663, 11.429, -11.526], [-2.215, 10.078, -11.354], [-0.01, 6.485, -9.353], [-6.98, 8.218, -9.292], [2.271, 8.182, -9.263], [-2.247, 8.24, -9.213], [-0.022, 0.032, -9.271], [-4.608, 6.678, -9.224], [-4.619, 4.952, -6.963], [-4.648, 11.488, -6.957], [-0.008, 4.92, -6.968], [-2.304, 9.888, -6.914], [-6.97, 9.841, -6.963], [-2.322, 3.275, -6.96], [-2.32, 8.201, -4.639], [-6.959, 8.201, -4.639], [-2.32, 1.64, -4.639], [-4.639, 6.561, -4.639], [-9.278, 6.561, -4.639], [0.0, 6.561, -4.639], [-4.639, 4.92, -2.32], [-4.639, 11.481, -2.32], [0.0, 4.92, -2.32], [-2.32, 9.841, -2.32], [-6.959, 9.841, -2.32], [-2.32, 3.28, -2.32], [-2.32, 8.201, 0.0], [-6.959, 8.201, 0.0], [-2.32, 1.64, 0.0], [-4.639, 6.561, 0.0], [-9.278, 6.561, 0.0], [0.0, 6.561, 0.0], [-4.639, 4.92, 2.32], [-4.639, 11.481, 2.32], [0.0, 4.92, 2.32], [-2.32, 9.841, 2.32], [-6.959, 9.841, 2.32], [-2.32, 3.28, 2.32], [-2.32, 8.201, 4.639], [-6.959, 8.201, 4.639], [-2.32, 1.64, 4.639], [-4.639, 6.561, 4.639], [-9.278, 6.561, 4.639], [0.0, 6.561, 4.639], [-4.628, 4.947, 6.961], [-4.658, 11.481, 6.954], [-0.018, 4.913, 6.966], [-2.313, 9.883, 6.918], [-6.979, 9.834, 6.968], [-2.331, 3.269, 6.963], [-4.624, 6.667, 9.225], [-0.04, 0.017, 9.272], [-2.261, 8.227, 9.211], [2.254, 8.168, 9.261], [-6.998, 8.203, 9.292], [-0.026, 6.47, 9.355], [-2.234, 10.055, 11.36], [-4.685, 11.403, 11.522], [-2.389, 3.246, 11.583], [-4.569, 5.114, 11.6], [2.249, 3.254, 11.652], [-0.077, 4.849, 11.676], [2.197, 7.729, 13.592], [-1.959, 8.374, 13.655], [-4.468, 6.917, 13.814], [-7.186, 8.077, 13.915], [-4.27, 12.268, 14.192], [-0.685, 5.937, 14.312], [-3.432, 3.547, 14.884], [-1.162, 9.186, 16.197], [1.113, 7.419, 16.208], [1.192, 2.547, 16.279], [-5.768, 7.48, 16.323], [-3.532, 5.878, 16.295], [-1.098, 1.708, 16.306], [-1.098, 4.15, 16.318], [1.214, 4.947, 16.366], [-3.471, 10.761, 16.352], [-5.864, 5.059, 16.381], [-3.512, 8.369, 16.406], [3.423, 5.869, 16.404], [-2.308, 7.484, 18.324], [-2.318, 2.542, 18.322], [-4.658, 4.16, 18.344], [0.003, 8.299, 18.2], [0.028, 5.873, 18.34], [0.021, 0.934, 18.392], [-6.953, 5.878, 18.402], [2.316, 4.173, 18.404], [-4.658, 9.14, 18.408], [-2.307, 5.014, 18.225], [-6.962, 8.306, 18.311], [-4.635, 11.594, 18.298], [-3.475, 5.826, 20.303], [1.159, 2.557, 20.406], [-1.165, 9.101, 20.347], [3.482, 5.835, 20.37], [1.158, 5.029, 20.357], [-3.474, 8.294, 20.354], [-1.16, 1.75, 20.347], [-5.795, 5.018, 20.354], [-1.158, 4.218, 20.306], [-5.789, 7.493, 20.405], [1.165, 7.499, 20.349], [-3.475, 10.774, 20.37], [-0.003, 5.841, 22.349], [-4.618, 9.146, 22.389], [-2.299, 2.585, 22.344], [-6.961, 5.841, 22.386], [-4.638, 11.581, 22.395], [0.005, 8.304, 22.342], [-6.954, 8.303, 22.393], [-2.318, 5.02, 22.339], [2.327, 4.204, 22.392], [-2.333, 7.46, 22.352], [-0.014, 0.899, 22.383], [-4.631, 4.204, 22.341], [3.482, 5.824, 24.43], [-1.162, 9.117, 24.327], [1.154, 2.539, 24.387], [-3.478, 5.832, 24.364], [-5.802, 5.027, 24.377], [-1.156, 1.732, 24.38], [-3.481, 8.308, 24.387], [1.162, 5.016, 24.38], [-3.478, 10.776, 24.427], [1.168, 7.491, 24.328], [-5.794, 7.498, 24.385], [-1.157, 4.21, 24.363]]}}, {"contact_face": "(100)", "contact_strains_percent": [1.9, -4.7], "area_angstrom2": 91.3, "formula": "Cd36Pt56Si28Te36", "electron_barrier_eV": 0.18, "hole_barrier_eV": 1.07, "interface_energy_J_per_m2": 1.1, "k_mesh": [4, 2, 1], "largest_force_eV_per_angstrom": 0.073, "relaxation_settled": true, "thickest_mixed_layer_angstrom": 0.0, "contact_atoms": 84, "contact_atoms_over_3.6_angstrom_from_the_semiconductors": 60, "structure_from_the_learned_potential": {"lattice_angstrom": [[4.639, 6.561, 0.0], [-9.278, 6.561, 0.0], [-2.321, -0.016, 42.35]], "species": ["Si", "Si", "Pt", "Si", "Pt", "Pt", "Si", "Pt", "Pt", "Pt", "Pt", "Pt", "Si", "Pt", "Si", "Si", "Pt", "Pt", "Si", "Pt", "Pt", "Pt", "Pt", "Pt", "Te", "Cd", "Cd", "Te", "Cd", "Te", "Te", "Cd", "Cd", "Te", "Te", "Cd", "Te", "Cd", "Te", "Cd", "Te", "Cd", "Te", "Te", "Te", "Cd", "Cd", "Cd", "Te", "Te", "Te", "Cd", "Cd", "Cd", "Te", "Te", "Te", "Cd", "Cd", "Cd", "Te", "Te", "Te", "Cd", "Cd", "Cd", "Te", "Te", "Te", "Cd", "Cd", "Cd", "Te", "Te", "Te", "Cd", "Cd", "Cd", "Te", "Te", "Te", "Cd", "Cd", "Cd", "Cd", "Te", "Te", "Cd", "Cd", "Te", "Te", "Cd", "Te", "Cd", "Cd", "Te", "Pt", "Pt", "Pt", "Pt", "Pt", "Si", "Pt", "Pt", "Si", "Si", "Pt", "Si", "Pt", "Pt", "Pt", "Pt", "Si", "Pt", "Pt", "Pt", "Si", "Pt", "Si", "Si", "Pt", "Pt", "Pt", "Pt", "Pt", "Pt", "Pt", "Pt", "Si", "Si", "Si", "Si", "Pt", "Pt", "Pt", "Pt", "Pt", "Pt", "Pt", "Pt", "Si", "Si", "Si", "Si", "Pt", "Pt", "Pt", "Pt", "Pt", "Pt", "Pt", "Pt", "Si", "Si", "Si", "Si"], "cartesian_positions_angstrom": [[-0.029, 4.842, -18.237], [2.289, 8.134, -18.238], [0.005, 7.316, -18.364], [-2.366, 11.378, -18.186], [-0.044, 2.375, -18.349], [2.293, 5.699, -18.35], [-4.678, 8.116, -18.165], [-2.358, 4.005, -18.318], [-6.975, 7.282, -18.32], [-2.346, 8.929, -18.303], [-4.708, 10.534, -18.281], [-4.667, 5.652, -18.226], [-8.153, 8.155, -16.368], [-1.228, 5.716, -16.329], [-1.09, 8.107, -16.343], [3.395, 4.884, -16.33], [1.149, 4.022, -16.306], [-3.595, 12.276, -16.276], [-3.445, 4.819, -16.25], [-1.156, 10.606, -16.188], [3.477, 7.336, -16.223], [1.179, 8.976, -16.198], [-3.511, 7.3, -16.18], [-5.871, 8.985, -16.162], [-2.911, 9.427, -14.506], [-5.171, 6.002, -14.304], [0.364, 5.57, -14.162], [2.029, 7.958, -13.853], [-9.121, 6.694, -13.766], [-6.691, 8.301, -13.615], [-4.577, 4.916, -11.712], [-2.347, 3.178, -11.623], [-2.261, 9.882, -11.648], [-4.554, 11.629, -11.499], [-0.03, 4.793, -11.496], [2.436, 3.451, -11.334], [-2.332, 8.208, -9.377], [-4.616, 6.511, -9.341], [2.289, 8.185, -9.256], [-0.026, 6.568, -9.254], [-6.887, 8.207, -9.186], [0.025, 0.103, -9.153], [-4.645, 4.925, -6.988], [-4.604, 11.477, -6.939], [-0.013, 4.914, -6.955], [-2.3, 9.804, -6.989], [-6.938, 9.888, -6.895], [-2.339, 3.286, -6.939], [-2.32, 8.201, -4.639], [-6.959, 8.201, -4.639], [-2.32, 1.64, -4.639], [-4.639, 6.561, -4.639], [-9.278, 6.561, -4.639], [0.0, 6.561, -4.639], [-4.639, 4.92, -2.32], [-4.639, 11.481, -2.32], [0.0, 4.92, -2.32], [-2.32, 9.841, -2.32], [-6.959, 9.841, -2.32], [-2.32, 3.28, -2.32], [-2.32, 8.201, 0.0], [-6.959, 8.201, 0.0], [-2.32, 1.64, 0.0], [-4.639, 6.561, 0.0], [-9.278, 6.561, 0.0], [0.0, 6.561, 0.0], [-4.639, 4.92, 2.32], [-4.639, 11.481, 2.32], [0.0, 4.92, 2.32], [-2.32, 9.841, 2.32], [-6.959, 9.841, 2.32], [-2.32, 3.28, 2.32], [-2.32, 8.201, 4.639], [-6.959, 8.201, 4.639], [-2.32, 1.64, 4.639], [-4.639, 6.561, 4.639], [-9.278, 6.561, 4.639], [0.0, 6.561, 4.639], [-4.563, 4.893, 6.908], [-4.67, 11.469, 6.954], [-0.012, 4.945, 7.036], [-2.305, 9.936, 6.858], [-6.993, 9.859, 6.936], [-2.27, 3.215, 7.0], [-4.512, 6.729, 9.033], [-6.979, 8.067, 9.168], [-2.223, 8.34, 9.195], [0.073, 6.592, 9.33], [-4.654, 13.014, 9.326], [-2.246, 1.627, 9.379], [-4.346, 5.011, 11.306], [-2.143, 9.979, 11.454], [-4.929, 11.223, 11.543], [-6.604, 8.836, 11.84], [-2.819, 2.711, 11.976], [-0.573, 6.142, 12.18], [-3.55, 5.7, 13.849], [-1.185, 4.019, 13.862], [1.168, 7.326, 13.869], [3.501, 5.69, 13.884], [-3.479, 10.613, 13.905], [-1.121, 1.534, 13.936], [-1.273, 8.991, 13.962], [-5.81, 7.3, 13.991], [-3.562, 8.159, 14.016], [1.234, 4.82, 14.023], [1.095, 2.426, 14.012], [-5.832, 4.87, 14.049], [-2.346, 2.366, 15.909], [-2.387, 7.247, 15.965], [-0.024, 5.642, 15.985], [-4.656, 3.994, 16.002], [-2.358, 4.828, 15.849], [-0.038, 0.715, 16.002], [-7.003, 5.646, 16.032], [-4.665, 8.971, 16.034], [-0.044, 8.09, 15.869], [2.324, 4.027, 16.047], [-4.67, 11.405, 15.924], [-6.987, 8.113, 15.923], [3.454, 5.652, 18.032], [-1.205, 8.897, 17.97], [1.122, 2.353, 18.005], [-3.515, 5.632, 17.994], [-5.84, 7.289, 18.012], [-1.214, 3.997, 17.959], [-3.514, 10.572, 18.04], [1.124, 7.302, 17.962], [-5.832, 4.815, 18.009], [-1.201, 1.55, 17.976], [-3.517, 8.097, 18.004], [1.119, 4.828, 18.003], [-6.991, 5.642, 20.038], [-2.352, 2.362, 19.996], [-4.68, 8.918, 20.04], [-0.041, 5.638, 19.994], [-2.363, 7.274, 20.013], [2.276, 3.993, 20.021], [-4.681, 3.995, 20.006], [-0.042, 0.715, 20.028], [-2.357, 4.816, 20.0], [-6.997, 8.095, 20.034], [-0.037, 8.1, 19.987], [-4.677, 11.38, 20.048], [-3.518, 5.63, 22.028], [1.122, 2.348, 22.039], [-1.186, 8.929, 22.002], [3.432, 5.612, 22.064], [1.123, 7.288, 21.995], [-3.516, 10.579, 22.073], [-1.202, 4.006, 22.023], [-5.855, 7.273, 22.075], [1.121, 4.813, 22.03], [-3.521, 8.105, 22.031], [-1.194, 1.531, 22.024], [-5.841, 4.826, 22.058]]}, "structure_relaxed_in_r2scan": {"lattice_angstrom": [[4.639, 6.561, 0.0], [-9.278, 6.561, 0.0], [-2.326, -0.027, 42.309]], "species": ["Si", "Si", "Pt", "Si", "Pt", "Pt", "Si", "Pt", "Pt", "Pt", "Pt", "Pt", "Si", "Pt", "Si", "Si", "Pt", "Pt", "Si", "Pt", "Pt", "Pt", "Pt", "Pt", "Te", "Cd", "Cd", "Te", "Cd", "Te", "Te", "Cd", "Cd", "Te", "Te", "Cd", "Te", "Cd", "Te", "Cd", "Te", "Cd", "Te", "Te", "Te", "Cd", "Cd", "Cd", "Te", "Te", "Te", "Cd", "Cd", "Cd", "Te", "Te", "Te", "Cd", "Cd", "Cd", "Te", "Te", "Te", "Cd", "Cd", "Cd", "Te", "Te", "Te", "Cd", "Cd", "Cd", "Te", "Te", "Te", "Cd", "Cd", "Cd", "Te", "Te", "Te", "Cd", "Cd", "Cd", "Cd", "Te", "Te", "Cd", "Cd", "Te", "Te", "Cd", "Te", "Cd", "Cd", "Te", "Pt", "Pt", "Pt", "Pt", "Pt", "Si", "Pt", "Pt", "Si", "Si", "Pt", "Si", "Pt", "Pt", "Pt", "Pt", "Si", "Pt", "Pt", "Pt", "Si", "Pt", "Si", "Si", "Pt", "Pt", "Pt", "Pt", "Pt", "Pt", "Pt", "Pt", "Si", "Si", "Si", "Si", "Pt", "Pt", "Pt", "Pt", "Pt", "Pt", "Pt", "Pt", "Si", "Si", "Si", "Si", "Pt", "Pt", "Pt", "Pt", "Pt", "Pt", "Pt", "Pt", "Si", "Si", "Si", "Si"], "cartesian_positions_angstrom": [[-0.026, 4.857, -18.225], [2.294, 8.136, -18.232], [0.006, 7.319, -18.344], [-2.374, 11.39, -18.197], [-0.051, 2.399, -18.351], [2.296, 5.7, -18.341], [-4.675, 8.129, -18.171], [-2.349, 4.02, -18.317], [-6.966, 7.29, -18.317], [-2.342, 8.942, -18.272], [-4.695, 10.542, -18.29], [-4.672, 5.663, -18.234], [-8.177, 8.141, -16.382], [-1.256, 5.705, -16.319], [-1.11, 8.079, -16.316], [3.382, 4.849, -16.322], [1.134, 3.998, -16.302], [-3.597, 12.273, -16.296], [-3.46, 4.808, -16.257], [-1.202, 10.607, -16.199], [3.47, 7.287, -16.25], [1.133, 8.964, -16.223], [-3.523, 7.311, -16.197], [-5.891, 8.954, -16.187], [-2.948, 9.438, -14.479], [-5.18, 5.983, -14.314], [0.399, 5.56, -14.183], [2.052, 7.976, -13.874], [-9.122, 6.729, -13.789], [-6.661, 8.276, -13.594], [-4.571, 4.916, -11.69], [-2.336, 3.189, -11.649], [-2.24, 9.841, -11.681], [-4.532, 11.632, -11.512], [-0.028, 4.816, -11.496], [2.439, 3.475, -11.358], [-2.33, 8.206, -9.361], [-4.624, 6.514, -9.346], [2.294, 8.192, -9.263], [-0.021, 6.565, -9.264], [-6.889, 8.22, -9.193], [0.027, 0.1, -9.186], [-4.641, 4.928, -6.978], [-4.604, 11.488, -6.94], [-0.009, 4.918, -6.947], [-2.302, 9.811, -6.997], [-6.938, 9.885, -6.913], [-2.334, 3.282, -6.958], [-2.32, 8.201, -4.639], [-6.959, 8.201, -4.639], [-2.32, 1.64, -4.639], [-4.639, 6.561, -4.639], [-9.278, 6.561, -4.639], [0.0, 6.561, -4.639], [-4.639, 4.92, -2.32], [-4.639, 11.481, -2.32], [0.0, 4.92, -2.32], [-2.32, 9.841, -2.32], [-6.959, 9.841, -2.32], [-2.32, 3.28, -2.32], [-2.32, 8.201, 0.0], [-6.959, 8.201, 0.0], [-2.32, 1.64, 0.0], [-4.639, 6.561, 0.0], [-9.278, 6.561, 0.0], [0.0, 6.561, 0.0], [-4.639, 4.92, 2.32], [-4.639, 11.481, 2.32], [0.0, 4.92, 2.32], [-2.32, 9.841, 2.32], [-6.959, 9.841, 2.32], [-2.32, 3.28, 2.32], [-2.32, 8.201, 4.639], [-6.959, 8.201, 4.639], [-2.32, 1.64, 4.639], [-4.639, 6.561, 4.639], [-9.278, 6.561, 4.639], [0.0, 6.561, 4.639], [-4.568, 4.909, 6.91], [-4.665, 11.475, 6.952], [-0.011, 4.94, 7.018], [-2.305, 9.929, 6.887], [-6.986, 9.855, 6.951], [-2.282, 3.22, 7.013], [-4.516, 6.746, 9.061], [-6.981, 8.094, 9.18], [-2.209, 8.339, 9.21], [0.088, 6.547, 9.36], [-4.646, 13.023, 9.346], [-2.244, 1.627, 9.367], [-4.333, 4.98, 11.294], [-2.159, 9.998, 11.485], [-4.905, 11.243, 11.566], [-6.559, 8.821, 11.874], [-2.841, 2.684, 11.994], [-0.616, 6.144, 12.162], [-3.571, 5.661, 13.884], [-1.203, 4.019, 13.888], [1.118, 7.315, 13.889], [3.453, 5.67, 13.915], [-3.49, 10.552, 13.944], [-1.14, 1.515, 13.952], [-1.279, 8.977, 13.993], [-5.825, 7.264, 13.997], [-3.577, 8.115, 14.017], [1.21, 4.787, 14.01], [1.065, 2.411, 14.013], [-5.857, 4.847, 14.08], [-2.354, 2.366, 15.929], [-2.378, 7.242, 15.986], [-0.024, 5.644, 15.966], [-4.649, 3.991, 16.014], [-2.356, 4.83, 15.865], [-0.033, 0.721, 16.013], [-7.012, 5.662, 16.049], [-4.665, 8.962, 16.036], [-0.055, 8.092, 15.892], [2.323, 4.021, 16.039], [-4.668, 11.399, 15.926], [-6.987, 8.12, 15.92], [3.46, 5.655, 18.02], [-1.2, 8.912, 17.974], [1.135, 2.367, 18.002], [-3.517, 5.641, 18.002], [-5.83, 7.299, 18.017], [-1.207, 4.007, 17.942], [-3.51, 10.574, 18.042], [1.133, 7.301, 17.956], [-5.833, 4.828, 18.009], [-1.195, 1.556, 17.97], [-3.517, 8.104, 18.002], [1.124, 4.834, 17.984], [-6.988, 5.658, 20.036], [-2.348, 2.378, 19.972], [-4.676, 8.929, 20.043], [-0.037, 5.648, 19.966], [-2.35, 7.286, 20.002], [2.29, 4.006, 20.006], [-4.677, 4.007, 20.004], [-0.038, 0.728, 20.003], [-2.354, 4.822, 19.987], [-6.994, 8.103, 20.021], [-0.028, 8.113, 19.974], [-4.668, 11.393, 20.034], [-3.506, 5.642, 22.005], [1.12, 2.356, 22.006], [-1.182, 8.931, 21.987], [3.437, 5.629, 22.033], [1.127, 7.289, 21.966], [-3.508, 10.577, 22.051], [-1.193, 4.013, 21.99], [-5.849, 7.282, 22.065], [1.12, 4.82, 22.005], [-3.517, 8.11, 22.022], [-1.196, 1.543, 21.999], [-5.836, 4.831, 22.037]]}}, {"contact_face": "(001)", "contact_strains_percent": [1.9, -3.9], "area_angstrom2": 91.3, "formula": "Cd36Pt60Si24Te36", "electron_barrier_eV": -0.18, "hole_barrier_eV": 1.42, "interface_energy_J_per_m2": 1.02, "k_mesh": [4, 2, 1], "largest_force_eV_per_angstrom": 0.064, "relaxation_settled": true, "thickest_mixed_layer_angstrom": 0.0, "contact_atoms": 84, "contact_atoms_over_3.6_angstrom_from_the_semiconductors": 60, "structure_from_the_learned_potential": {"lattice_angstrom": [[4.639, 6.561, 0.0], [-9.278, 6.561, 0.0], [1.935, -0.548, 41.891]], "species": ["Pt", "Pt", "Pt", "Pt", "Pt", "Pt", "Pt", "Pt", "Pt", "Pt", "Pt", "Pt", "Si", "Si", "Si", "Si", "Si", "Si", "Pt", "Pt", "Pt", "Pt", "Pt", "Pt", "Pt", "Pt", "Pt", "Pt", "Pt", "Pt", "Te", "Te", "Cd", "Cd", "Cd", "Te", "Cd", "Te", "Te", "Cd", "Te", "Cd", "Te", "Te", "Te", "Cd", "Cd", "Cd", "Te", "Te", "Te", "Cd", "Cd", "Cd", "Te", "Te", "Te", "Cd", "Cd", "Cd", "Te", "Te", "Te", "Cd", "Cd", "Cd", "Te", "Te", "Te", "Cd", "Cd", "Cd", "Te", "Te", "Te", "Cd", "Cd", "Cd", "Te", "Te", "Te", "Cd", "Cd", "Cd", "Cd", "Cd", "Te", "Cd", "Te", "Te", "Cd", "Te", "Cd", "Te", "Te", "Cd", "Te", "Cd", "Cd", "Cd", "Te", "Te", "Pt", "Pt", "Pt", "Pt", "Pt", "Pt", "Pt", "Pt", "Pt", "Pt", "Pt", "Pt", "Si", "Si", "Si", "Si", "Si", "Si", "Pt", "Pt", "Pt", "Pt", "Pt", "Pt", "Pt", "Pt", "Pt", "Pt", "Pt", "Pt", "Si", "Si", "Si", "Si", "Si", "Si", "Pt", "Pt", "Pt", "Pt", "Pt", "Pt", "Pt", "Pt", "Pt", "Pt", "Pt", "Pt", "Si", "Si", "Si", "Si", "Si", "Si"], "cartesian_positions_angstrom": [[-2.09, 2.778, -16.832], [-8.278, 7.143, -16.82], [-2.858, 8.232, -16.818], [-5.956, 10.434, -16.81], [0.227, 6.058, -16.816], [-5.18, 4.957, -16.807], [-0.156, 8.787, -16.791], [-5.571, 7.692, -16.764], [0.614, 3.323, -16.756], [-3.246, 10.97, -16.754], [2.932, 6.606, -16.757], [-2.475, 5.504, -16.702], [-4.399, 9.334, -15.272], [-0.543, 1.67, -15.262], [-3.633, 3.863, -15.25], [-6.737, 6.041, -15.256], [1.77, 4.984, -15.253], [-1.306, 7.132, -15.242], [-0.166, 8.787, -13.91], [-5.613, 7.705, -13.884], [0.622, 3.327, -13.883], [-2.068, 2.787, -13.829], [2.923, 6.615, -13.84], [-3.222, 10.946, -13.833], [-2.884, 8.21, -13.809], [-5.943, 10.437, -13.813], [-8.285, 7.143, -13.78], [-2.445, 5.474, -13.762], [-5.193, 4.934, -13.758], [0.235, 6.057, -13.744], [-4.139, 6.594, -12.021], [-4.785, 12.053, -11.974], [1.365, 7.866, -11.863], [-7.125, 8.879, -11.844], [-1.67, 9.735, -11.809], [-0.718, 4.449, -11.808], [-0.157, 6.276, -9.453], [-2.079, 8.443, -9.283], [2.201, 7.998, -9.201], [4.597, 6.538, -9.179], [-7.016, 8.204, -9.17], [-4.489, 6.97, -9.062], [-4.572, 5.022, -7.028], [-4.625, 11.426, -6.942], [-0.085, 4.895, -6.988], [-2.221, 9.923, -6.861], [-7.017, 9.919, -6.869], [-2.373, 3.242, -6.953], [-2.32, 8.201, -4.639], [-6.959, 8.201, -4.639], [-2.32, 1.64, -4.639], [-4.639, 6.561, -4.639], [-9.278, 6.561, -4.639], [0.0, 6.561, -4.639], [-4.639, 4.92, -2.32], [-4.639, 11.481, -2.32], [0.0, 4.92, -2.32], [-2.32, 9.841, -2.32], [-6.959, 9.841, -2.32], [-2.32, 3.28, -2.32], [-2.32, 8.201, 0.0], [-6.959, 8.201, 0.0], [-2.32, 1.64, 0.0], [-4.639, 6.561, 0.0], [-9.278, 6.561, 0.0], [0.0, 6.561, 0.0], [-4.639, 4.92, 2.32], [-4.639, 11.481, 2.32], [0.0, 4.92, 2.32], [-2.32, 9.841, 2.32], [-6.959, 9.841, 2.32], [-2.32, 3.28, 2.32], [-2.32, 8.201, 4.639], [-6.959, 8.201, 4.639], [-2.32, 1.64, 4.639], [-4.639, 6.561, 4.639], [-9.278, 6.561, 4.639], [0.0, 6.561, 4.639], [-4.649, 4.902, 6.947], [-4.677, 11.444, 6.956], [0.037, 4.95, 6.969], [-2.339, 9.843, 6.936], [-6.984, 9.794, 6.973], [-2.285, 3.327, 6.902], [0.107, 6.686, 9.19], [-4.699, 6.625, 9.177], [-2.317, 8.146, 9.243], [4.554, 6.503, 9.261], [-7.064, 8.138, 9.31], [-2.24, 1.773, 9.305], [-2.159, 3.7, 11.354], [-4.696, 4.909, 11.474], [-2.366, 9.821, 11.482], [-4.775, 11.252, 11.498], [0.248, 5.168, 11.589], [-7.137, 9.54, 11.768], [-7.699, 7.725, 14.12], [0.647, 6.457, 14.119], [-4.806, 5.598, 14.146], [-5.598, 11.155, 14.166], [-2.468, 8.776, 14.278], [-1.82, 3.316, 14.326], [-6.721, 9.342, 16.041], [1.766, 8.217, 16.069], [-0.125, 2.198, 16.07], [-1.328, 10.429, 16.082], [-3.627, 7.159, 16.116], [-0.565, 4.932, 16.117], [-0.904, 7.668, 16.135], [-4.036, 9.899, 16.139], [-4.388, 12.629, 16.136], [-3.294, 4.428, 16.185], [-6.335, 6.609, 16.185], [2.154, 5.509, 16.215], [1.02, 3.852, 17.546], [-5.19, 8.269, 17.557], [0.217, 9.326, 17.559], [3.328, 7.144, 17.558], [-2.863, 11.515, 17.568], [-2.085, 6.061, 17.574], [-0.152, 2.226, 19.01], [-0.93, 7.694, 19.059], [-4.025, 9.887, 19.063], [-3.253, 4.416, 19.066], [-6.342, 6.605, 19.064], [2.166, 5.506, 19.1], [1.778, 8.239, 19.105], [-0.539, 4.955, 19.111], [-6.728, 9.338, 19.126], [-3.637, 7.157, 19.124], [-1.32, 10.425, 19.125], [-4.406, 12.619, 19.143], [-5.562, 10.972, 20.601], [-2.476, 8.789, 20.592], [0.613, 6.604, 20.589], [-7.892, 7.708, 20.584], [-4.794, 5.514, 20.591], [-1.69, 3.313, 20.572], [-4.407, 12.616, 22.078], [-1.315, 10.428, 22.072], [1.778, 8.241, 22.057], [-6.731, 9.337, 22.087], [-3.632, 7.144, 22.082], [-0.543, 4.959, 22.06], [-4.02, 9.88, 22.136], [-0.929, 7.692, 22.128], [2.162, 5.508, 22.128], [-6.342, 6.603, 22.117], [-3.244, 4.411, 22.115], [-0.156, 2.229, 22.116], [0.991, 3.88, 23.615], [-5.181, 8.242, 23.61], [-2.073, 6.037, 23.616], [3.327, 7.152, 23.6], [-2.857, 11.522, 23.611], [0.234, 9.337, 23.6]]}, "structure_relaxed_in_r2scan": {"lattice_angstrom": [[4.639, 6.561, 0.0], [-9.278, 6.561, 0.0], [1.929, -0.542, 41.857]], "species": ["Pt", "Pt", "Pt", "Pt", "Pt", "Pt", "Pt", "Pt", "Pt", "Pt", "Pt", "Pt", "Si", "Si", "Si", "Si", "Si", "Si", "Pt", "Pt", "Pt", "Pt", "Pt", "Pt", "Pt", "Pt", "Pt", "Pt", "Pt", "Pt", "Te", "Te", "Cd", "Cd", "Cd", "Te", "Cd", "Te", "Te", "Cd", "Te", "Cd", "Te", "Te", "Te", "Cd", "Cd", "Cd", "Te", "Te", "Te", "Cd", "Cd", "Cd", "Te", "Te", "Te", "Cd", "Cd", "Cd", "Te", "Te", "Te", "Cd", "Cd", "Cd", "Te", "Te", "Te", "Cd", "Cd", "Cd", "Te", "Te", "Te", "Cd", "Cd", "Cd", "Te", "Te", "Te", "Cd", "Cd", "Cd", "Cd", "Cd", "Te", "Cd", "Te", "Te", "Cd", "Te", "Cd", "Te", "Te", "Cd", "Te", "Cd", "Cd", "Cd", "Te", "Te", "Pt", "Pt", "Pt", "Pt", "Pt", "Pt", "Pt", "Pt", "Pt", "Pt", "Pt", "Pt", "Si", "Si", "Si", "Si", "Si", "Si", "Pt", "Pt", "Pt", "Pt", "Pt", "Pt", "Pt", "Pt", "Pt", "Pt", "Pt", "Pt", "Si", "Si", "Si", "Si", "Si", "Si", "Pt", "Pt", "Pt", "Pt", "Pt", "Pt", "Pt", "Pt", "Pt", "Pt", "Pt", "Pt", "Si", "Si", "Si", "Si", "Si", "Si"], "cartesian_positions_angstrom": [[-2.085, 2.774, -16.803], [-8.276, 7.14, -16.804], [-2.846, 8.22, -16.794], [-5.96, 10.438, -16.793], [0.233, 6.054, -16.791], [-5.174, 4.95, -16.792], [-0.149, 8.78, -16.788], [-5.565, 7.687, -16.777], [0.615, 3.324, -16.743], [-3.242, 10.964, -16.766], [2.933, 6.603, -16.746], [-2.465, 5.499, -16.691], [-4.404, 9.33, -15.285], [-0.534, 1.676, -15.257], [-3.622, 3.859, -15.243], [-6.735, 6.037, -15.266], [1.755, 4.968, -15.234], [-1.294, 7.116, -15.22], [-0.156, 8.777, -13.896], [-5.608, 7.704, -13.909], [0.619, 3.309, -13.838], [-2.068, 2.772, -13.824], [2.934, 6.605, -13.84], [-3.235, 10.943, -13.861], [-2.888, 8.198, -13.819], [-5.944, 10.436, -13.82], [-8.291, 7.124, -13.785], [-2.436, 5.462, -13.726], [-5.186, 4.929, -13.783], [0.243, 6.048, -13.712], [-4.158, 6.595, -12.036], [-4.78, 12.04, -11.97], [1.39, 7.841, -11.863], [-7.102, 8.833, -11.866], [-1.7, 9.753, -11.849], [-0.763, 4.422, -11.789], [-0.17, 6.28, -9.519], [-2.088, 8.46, -9.29], [2.19, 7.986, -9.169], [4.605, 6.565, -9.198], [-7.005, 8.227, -9.161], [-4.481, 6.975, -9.087], [-4.572, 5.029, -7.019], [-4.623, 11.439, -6.929], [-0.092, 4.917, -6.984], [-2.224, 9.92, -6.888], [-7.025, 9.937, -6.889], [-2.367, 3.244, -6.978], [-2.32, 8.201, -4.639], [-6.959, 8.201, -4.639], [-2.32, 1.64, -4.639], [-4.639, 6.561, -4.639], [-9.278, 6.561, -4.639], [0.0, 6.561, -4.639], [-4.639, 4.92, -2.32], [-4.639, 11.481, -2.32], [0.0, 4.92, -2.32], [-2.32, 9.841, -2.32], [-6.959, 9.841, -2.32], [-2.32, 3.28, -2.32], [-2.32, 8.201, 0.0], [-6.959, 8.201, 0.0], [-2.32, 1.64, 0.0], [-4.639, 6.561, 0.0], [-9.278, 6.561, 0.0], [0.0, 6.561, 0.0], [-4.639, 4.92, 2.32], [-4.639, 11.481, 2.32], [0.0, 4.92, 2.32], [-2.32, 9.841, 2.32], [-6.959, 9.841, 2.32], [-2.32, 3.28, 2.32], [-2.32, 8.201, 4.639], [-6.959, 8.201, 4.639], [-2.32, 1.64, 4.639], [-4.639, 6.561, 4.639], [-9.278, 6.561, 4.639], [0.0, 6.561, 4.639], [-4.647, 4.913, 6.939], [-4.673, 11.45, 6.94], [0.036, 4.954, 6.955], [-2.335, 9.842, 6.963], [-6.982, 9.795, 6.997], [-2.288, 3.323, 6.932], [0.109, 6.672, 9.208], [-4.706, 6.634, 9.196], [-2.313, 8.152, 9.243], [4.565, 6.499, 9.272], [-7.063, 8.158, 9.318], [-2.239, 1.773, 9.311], [-2.155, 3.702, 11.395], [-4.692, 4.936, 11.475], [-2.363, 9.844, 11.504], [-4.779, 11.258, 11.48], [0.238, 5.188, 11.592], [-7.138, 9.555, 11.835], [-7.725, 7.714, 14.122], [0.625, 6.483, 14.149], [-4.796, 5.56, 14.179], [-5.559, 11.13, 14.179], [-2.472, 8.764, 14.286], [-1.844, 3.317, 14.33], [-6.718, 9.331, 16.02], [1.766, 8.214, 16.091], [-0.126, 2.189, 16.044], [-1.337, 10.408, 16.099], [-3.631, 7.159, 16.135], [-0.57, 4.924, 16.11], [-0.92, 7.667, 16.158], [-4.027, 9.89, 16.159], [-4.387, 12.616, 16.152], [-3.292, 4.425, 16.211], [-6.341, 6.589, 16.17], [2.16, 5.501, 16.201], [1.019, 3.84, 17.522], [-5.204, 8.254, 17.556], [0.217, 9.322, 17.571], [3.328, 7.14, 17.555], [-2.856, 11.516, 17.583], [-2.086, 6.052, 17.585], [-0.154, 2.224, 18.996], [-0.928, 7.688, 19.068], [-4.028, 9.886, 19.068], [-3.249, 4.411, 19.081], [-6.345, 6.608, 19.071], [2.167, 5.504, 19.093], [1.779, 8.234, 19.094], [-0.532, 4.947, 19.086], [-6.731, 9.339, 19.097], [-3.64, 7.158, 19.116], [-1.318, 10.421, 19.122], [-4.411, 12.621, 19.131], [-5.569, 10.97, 20.591], [-2.481, 8.784, 20.585], [0.614, 6.593, 20.581], [-7.896, 7.714, 20.568], [-4.797, 5.516, 20.589], [-1.68, 3.309, 20.557], [-4.41, 12.62, 22.076], [-1.317, 10.428, 22.075], [1.783, 8.238, 22.044], [-6.736, 9.339, 22.071], [-3.632, 7.147, 22.086], [-0.539, 4.954, 22.059], [-4.024, 9.884, 22.107], [-0.927, 7.688, 22.101], [2.162, 5.507, 22.112], [-6.35, 6.607, 22.099], [-3.24, 4.409, 22.094], [-0.154, 2.229, 22.093], [0.992, 3.876, 23.604], [-5.194, 8.252, 23.59], [-2.065, 6.033, 23.6], [3.327, 7.153, 23.584], [-2.87, 11.525, 23.594], [0.235, 9.327, 23.574]]}}], "notes_on_the_results": {"notes": ["at electron barriers under 0.12 eV the Fermi level is inside r²SCAN's own conduction band, whose electrons may hold the barrier up", "the search could add or remove atoms at the chemical potentials given, as if from a reservoir, and the interface energy includes what that gained; had the two crystals been their only source, with pure elements left over, the same cells would give 1.28 J/m², or less if those elements reacted in turn", "the learned potential has this contact's own cell up to 4% from r²SCAN's, so its choice of cells, and the strain energy that the interface energy rests on, are less sure", "the calculated gap is 0.2 to 0.4 eV narrower than the measured one"]}, "run_times": ["structure search with the learned potential PET-MAD, 3 runs (156 to 164 atoms): 584 to 711 s each on 16 vCPUs (AMD EPYC, Intel Xeon).", "r²SCAN relaxation in our DFT code, 3 runs (156 to 164 atoms): 251 to 335 s each on 16 vCPUs (AMD EPYC).", "r²SCAN single point in our DFT code (164 atoms): 1,170 s on 60 vCPUs (Intel Xeon).", "r²SCAN single point in our DFT code, 2 runs (156 atoms): 196 to 227 s each on 60 vCPUs (Intel Xeon)."]}